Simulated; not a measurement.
{"formula": "Pd3Ag4", "space_group": "C2/m", "property": "Bader charges", "method": {"name": "r²SCAN, with Bader's analysis of the density", "program": "our DFT code", "known_error": "In our tests on over 100 crystals, our DFT code's and VASP's mean charges of an element differed by 0.01 e in the median, and by about 0.3 e at most, in perchlorates, where our DFT code's match a calculation with all the electrons."}, "notes": ["A Bader charge is not an oxidation state: in a salt it's usually smaller, and in an alloy it also counts how the atoms share the space.", "Our own script averages the atoms' charges, and gives any maximum of the density on a bond between two like atoms of a non-metal or metalloid to those atoms.", "Electrons between the atoms, as in an electride, count as an atom's unless the density has a maximum there."], "values": {"mean_charges_e": {"Pd": -0.13, "Ag": 0.1}, "mean_basin_volumes_Å3": {"Pd": 16.7, "Ag": 16.4}}, "structure": {"cell": {"a": 13.599, "b": 2.766, "c": 6.925, "beta": 117.13}, "sites": [["Pd", "2a", 0, 0, 0], ["Pd", "4i", 0.2217, 0, 0.1451], ["Ag", "4i", 0.0791, 0, 0.7067], ["Ag", "4i", 0.3621, 0, 0.6023]], "relaxed_in": "r²SCAN", "starting_structure": "a calculated one from the Alexandria database"}, "ground_state": {"method": "r²SCAN", "program": "our DFT code", "energy_above_hull_meV_per_atom": 88, "magnetic_order": "none"}, "notes_on_the_results": {"notes": ["The remaining notes are on the crystal's structure and ground state.", "Another structure of this formula, one from Alexandria in space group Immm, lies 82 meV per atom below the crystal."]}, "run_times": {"this_property": ["Our DFT code, r²SCAN single point with Bader charges (7 atoms, 756 k-points): 52 s on 4 vCPUs (Intel Xeon)."]}}